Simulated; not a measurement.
{"formula": "ZnCo2O4", "space_group": "Fd-3m", "property": "band gap", "method": {"name": "HSE06, without phonons or spin–orbit coupling, but for the values that name the coupling", "program": "dft", "known_error": "In our tests on eight compounds of Cr, Fe, Co or Ni without moments, HSE06's gap was always wider than the measured one, by 0.5 to 2.3 eV, about as much as it lay above plain r²SCAN's."}, "notes": ["If this gap lies between the filled and the empty d levels of Co, HSE06 may overstate it, since in pyrite it sets such levels over 1 eV farther apart than GW does (Zhang and Jiang, 2021, Front. Chem. 9, 747972).", "HSE06's band edges were sought on its k-mesh, at points where the ground state's bands lie at or near their edges, and where its own levels pointed to a narrower gap. So a place that symmetry doesn't fix is usually taken from those bands, and is only rough.", "Coordinates of k are in the reciprocal axes of the conventional cell."], "values": {"band_gap_eV": 3.95, "gap_type": "indirect", "valence_top_at": "near k = (0.68, 0.68, 0)", "conduction_bottom_at": "X", "least_direct_gap_eV": 4.04, "least_direct_gap_at": "near k = (0.89, 0, 0)", "band_gap_with_spin_orbit_eV": 3.95}, "measured": ["Measured on Zn(CoO2)2 (Fd-3m): band gap 1.3 eV (film, x-ray photoemission and absorption with optical spectroscopy).", "Measured on ZnCo2O4 (Fd-3m): optical gap 2.26 eV (film, optical transmission)."], "structure": {"origin_choice": 2, "cell": {"a": 8.068}, "sites": [["Zn", "8a", 0.125, 0.125, 0.125], ["Co", "16d", 0.5, 0.5, 0.5], ["O", "32e", 0.2638, 0.2638, 0.2638]], "relaxed_in": "r²SCAN+U (U = 2.3 eV on Co)", "starting_structure": "a calculated one from the Materials Project"}, "ground_state": {"method": "r²SCAN+U", "program": "dft", "energy_above_hull_meV_per_atom": 0, "band_gap_eV": 2.62, "magnetic_order": "none"}, "notes_on_the_results": {"notes": ["Spin–orbit coupling doesn't change the gap in r²SCAN on this structure, and so is taken not to change HSE06's."]}, "run_times": {"this_property": ["HSE06 single point with band energies (14 atoms, 4×4×4 k-mesh, bands at 2 k-points): 16 s on 16 vCPUs (Intel Xeon).", "r²SCAN single point, 2 runs (14 atoms): 5 s (7×7×7 k-mesh) and 6 s (4×4×4 k-mesh) on 4 vCPUs.", "r²SCAN single point with band energies, 3 runs (14 atoms, 4×4×4 k-mesh): from 3 s (bands at 7 k-points) to 5 s (bands at 34 k-points) on 4 vCPUs (AMD EPYC), summing to 12 s.", "r²SCAN+SOC single point with band energies (14 atoms, 4×4×4 k-mesh, with a search for the band edges over many further k-points): 7 s on 16 vCPUs (AMD EPYC).", "Together these used 7.7 vCPU-minutes.", "Of these, the runs added for a hybrid functional (methods run: HSE06) used 4.3 vCPU-minutes.", "Of these, the runs added for a study of the band edges with spin–orbit coupling (methods run: r²SCAN, r²SCAN+SOC) used 3.4 vCPU-minutes.", "A calculation may also rest on runs that weren't added for it."]}}